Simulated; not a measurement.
{"material": "amorphous Zr₀.₈La₀.₂O₁.₃₈N₀.₃₅ on GaN", "family": "amorphous insulators on GaN and silicon carbide", "design": {"channel": "GaN", "host": "Zr", "guest": "La", "share": 0.2, "nitrogen": 0.2}, "what": "one periodic stack of amorphous Zr₀.₈La₀.₂O₁.₃₈N₀.₃₅ and GaN(0001), with two interfaces", "formula": "Ga120La8Zr32H18N136O61", "method": "Quenched from the melt with the learned potential PET-MAD, and partly relaxed in r²SCAN with the channel's inner planes held. The barriers use this stack's line-up, HSE06 edges for the channel, and dielectric-dependent PBE0 edges for the vibrating glass. The channel is two mirrored halves, whose backs are capped with hydrogen and face each other across a gap.", "check_against_measurements": {"summary": "Barriers for holes were compared with 18 photoemission values from three groups, mostly of simple oxides on GaN. A change of insulator within one group's values was 0.63 eV off, against 1.03 eV for predicting no change, but among the metal oxides alone it was hardly better than predicting no change. Barriers for electrons failed the same check (1.6 eV off, no better than no change), and oxynitrides, the interface's own dipole and the other properties are unchecked.", "properties": {"barrier for holes": {"bar": "missed, with an error in a change of 0.63 eV, where 0.5 was allowed and predicting no change gives 1.03", "least_change_taken_as_resolved": "0.65 eV"}}, "failed": {"barrier for electrons": "an error in a change of 1.63 eV, against a bar of 0.50 and 1.60 for predicting no change"}}, "known_limit": "Against 12 measured cases on GaN and SiC, ten of this method's conduction edges were within about 0.8 eV, as often high as low. MgO's was about 3 eV too low, and that of an oxide of Al and Ti 1.5 eV too high. So a change in the barrier for electrons between insulators was no better than predicting none.", "caveats": ["By our own rule, a cell is partly crystallised if its cations' strongest Bragg peak is over half a perfect crystal's. Glassy ones have 0.15 to 0.4 of it, and some lie between.", "The hybrid's gaps of these glasses can miss those of real films by about 2 eV either way. Silica's is 9.9 eV against a measured 8.9 (Afanas'ev and Stesmans, 2000), and MgO's barriers on GaN are 2.3 eV for holes and 0.1 for electrons, against a measured 1.2 and 2.8 (Supardan and colleagues, 2019)."], "against_photoemission": "This very pair wasn't compared. In the check's ZrO₂ on GaN, the insulator's conduction edge over the channel's valence edge is 0.32 eV below one group's measured value, and the barrier for holes is 0.75 eV above one group's measured value. Nitrogen moves the valence edge, and this design may miss by another amount.", "quench_ps": 13.8, "partly_crystallised": false, "strongest_bragg_peak_of_the_cations": 0.252, "barriers_ev": {"electrons": 1.269, "holes": -0.298}, "r2scan_gap_at_one_k_point_ev": 1.184, "largest_force_left_ev_angstrom": 0.059, "structure_from_learned_potential": {"lattice_angstrom": [[9.567, 5.524, 0.0], [-9.567, 5.524, 0.0], [0.0, 0.0, 47.018]], "sites_fractional": [["Ga", 0.9973, 0.5003, 0.5966], ["Ga", 0.1622, 0.8336, 0.5987], ["Ga", 0.0024, 0.0008, 0.598], ["Ga", 0.1556, 0.3279, 0.5983], ["Ga", 0.3333, 0.6706, 0.5895], ["Ga", 0.3313, 0.167, 0.5976], ["Ga", 0.4978, 0.5002, 0.5867], ["Ga", 0.6628, 0.8285, 0.5947], ["Ga", 0.4983, 0.0012, 0.5976], ["Ga", 0.6679, 0.3396, 0.5951], ["Ga", 0.8318, 0.667, 0.5961], ["Ga", 0.8286, 0.1614, 0.6001], ["N", 0.166, 0.6693, 0.583], ["N", 0.3305, 0.9981, 0.5841], ["N", 0.1687, 0.1719, 0.5829], ["N", 0.3274, 0.4986, 0.584], ["N", 0.4988, 0.8366, 0.5818], ["N", 0.4974, 0.3327, 0.5821], ["N", 0.6662, 0.6651, 0.5808], ["N", 0.8314, 0.9976, 0.5838], ["N", 0.6655, 0.1682, 0.5839], ["N", 0.8342, 0.5029, 0.5821], ["N", 0.998, 0.8328, 0.583], ["N", 0.9921, 0.3303, 0.5836], ["Ga", 0.1642, 0.6675, 0.5409], ["Ga", 0.3327, 0.9991, 0.5423], ["Ga", 0.1669, 0.167, 0.5418], ["Ga", 0.3297, 0.498, 0.5398], ["Ga", 0.5015, 0.836, 0.5402], ["Ga", 0.4995, 0.3299, 0.5402], ["Ga", 0.6697, 0.6689, 0.5396], ["Ga", 0.8348, 0.0013, 0.5421], ["Ga", 0.6676, 0.1665, 0.5421], ["Ga", 0.8337, 0.5006, 0.5411], ["Ga", 0.0003, 0.8341, 0.5418], ["Ga", 0.9978, 0.3321, 0.5421], ["N", 0.0, 0.5, 0.5279], ["N", 0.1667, 0.8333, 0.5279], ["N", 0.0, 0.0, 0.5279], ["N", 0.1667, 0.3333, 0.5279], ["N", 0.3333, 0.6667, 0.5279], ["N", 0.3333, 0.1667, 0.5279], ["N", 0.5, 0.5, 0.5279], ["N", 0.6667, 0.8333, 0.5279], ["N", 0.5, 0.0, 0.5279], ["N", 0.6667, 0.3333, 0.5279], ["N", 0.8333, 0.6667, 0.5279], ["N", 0.8333, 0.1667, 0.5279], ["Ga", 0.0, 0.5, 0.4863], ["Ga", 0.1667, 0.8333, 0.4863], ["Ga", 0.0, 0.0, 0.4863], ["Ga", 0.1667, 0.3333, 0.4863], ["Ga", 0.3333, 0.6667, 0.4863], ["Ga", 0.3333, 0.1667, 0.4863], ["Ga", 0.5, 0.5, 0.4863], ["Ga", 0.6667, 0.8333, 0.4863], ["Ga", 0.5, 0.0, 0.4863], ["Ga", 0.6667, 0.3333, 0.4863], ["Ga", 0.8333, 0.6667, 0.4863], ["Ga", 0.8333, 0.1667, 0.4863], ["N", 0.1667, 0.6667, 0.4727], ["N", 0.3333, 1.0, 0.4727], ["N", 0.1667, 0.1667, 0.4727], ["N", 0.3333, 0.5, 0.4727], ["N", 0.5, 0.8333, 0.4727], ["N", 0.5, 0.3333, 0.4727], ["N", 0.6667, 0.6667, 0.4727], ["N", 0.8333, 1.0, 0.4727], ["N", 0.6667, 0.1667, 0.4727], ["N", 0.8333, 0.5, 0.4727], ["N", 0.0, 0.8333, 0.4727], ["N", 1.0, 0.3333, 0.4727], ["Ga", 0.1667, 0.6667, 0.431], ["Ga", 0.3333, 1.0, 0.431], ["Ga", 0.1667, 0.1667, 0.431], ["Ga", 0.3333, 0.5, 0.431], ["Ga", 0.5, 0.8333, 0.431], ["Ga", 0.5, 0.3333, 0.431], ["Ga", 0.6667, 0.6667, 0.431], ["Ga", 0.8333, 1.0, 0.431], ["Ga", 0.6667, 0.1667, 0.431], ["Ga", 0.8333, 0.5, 0.431], ["Ga", 0.0, 0.8333, 0.431], ["Ga", 1.0, 0.3333, 0.431], ["N", 0.0, 0.5, 0.4174], ["N", 0.1667, 0.8333, 0.4174], ["N", 0.0, 0.0, 0.4174], ["N", 0.1667, 0.3333, 0.4174], ["N", 0.3333, 0.6667, 0.4174], ["N", 0.3333, 0.1667, 0.4174], ["N", 0.5, 0.5, 0.4174], ["N", 0.6667, 0.8333, 0.4174], ["N", 0.5, 0.0, 0.4174], ["N", 0.6667, 0.3333, 0.4174], ["N", 0.8333, 0.6667, 0.4174], ["N", 0.8333, 0.1667, 0.4174], ["Ga", 0.0, 0.5, 0.3758], ["Ga", 0.1667, 0.8333, 0.3758], ["Ga", 0.0, 0.0, 0.3758], ["Ga", 0.1667, 0.3333, 0.3758], ["Ga", 0.3333, 0.6667, 0.3758], ["Ga", 0.3333, 0.1667, 0.3758], ["Ga", 0.5, 0.5, 0.3758], ["Ga", 0.6667, 0.8333, 0.3758], ["Ga", 0.5, 0.0, 0.3758], ["Ga", 0.6667, 0.3333, 0.3758], ["Ga", 0.8333, 0.6667, 0.3758], ["Ga", 0.8333, 0.1667, 0.3758], ["N", 0.1667, 0.6667, 0.3622], ["N", 0.3333, 1.0, 0.3622], ["N", 0.1667, 0.1667, 0.3622], ["N", 0.3333, 0.5, 0.3622], ["N", 0.5, 0.8333, 0.3622], ["N", 0.5, 0.3333, 0.3622], ["N", 0.6667, 0.6667, 0.3622], ["N", 0.8333, 1.0, 0.3622], ["N", 0.6667, 0.1667, 0.3622], ["N", 0.8333, 0.5, 0.3622], ["N", 0.0, 0.8333, 0.3622], ["N", 1.0, 0.3333, 0.3622], ["H", 0.3333, 1.0, 0.3405], ["H", 0.1667, 0.1667, 0.3405], ["H", 0.3333, 0.5, 0.3405], ["H", 0.5, 0.8333, 0.3405], ["H", 0.6667, 0.6667, 0.3405], ["H", 0.6667, 0.1667, 0.3405], ["H", 0.8333, 0.5, 0.3405], ["H", 0.0, 0.8333, 0.3405], ["H", 1.0, 0.3333, 0.3405], ["Ga", 0.0047, 0.4991, 0.0016], ["Ga", 0.1718, 0.836, 0.0006], ["Ga", 0.0119, 0.0079, 0.9987], ["Ga", 0.1753, 0.3378, 0.9992], ["Ga", 0.3415, 0.6734, 0.0011], ["Ga", 0.3428, 0.1751, 0.9997], ["Ga", 0.5081, 0.505, 0.9991], ["Ga", 0.679, 0.8435, 0.999], ["Ga", 0.5053, 0.0071, 0.9997], ["Ga", 0.6745, 0.339, 0.002], ["Ga", 0.8438, 0.671, 0.9965], ["Ga", 0.837, 0.1675, 0.0036], ["N", 0.1719, 0.6682, 0.0136], ["N", 0.3374, 0.0051, 0.0131], ["N", 0.1769, 0.1738, 0.0136], ["N", 0.3429, 0.5064, 0.0133], ["N", 0.5095, 0.8404, 0.0133], ["N", 0.5075, 0.3403, 0.0137], ["N", 0.6755, 0.6721, 0.0115], ["N", 0.8431, 0.0034, 0.0144], ["N", 0.6704, 0.1708, 0.0147], ["N", 0.8408, 0.5063, 0.0138], ["N", 0.0045, 0.8372, 0.0129], ["N", 0.0074, 0.3349, 0.0141], ["Ga", 0.1675, 0.6671, 0.0554], ["Ga", 0.3338, 0.0009, 0.055], ["Ga", 0.1677, 0.1674, 0.0549], ["Ga", 0.3348, 0.5006, 0.055], ["Ga", 0.5019, 0.8346, 0.055], ["Ga", 0.5004, 0.3343, 0.0553], ["Ga", 0.6683, 0.6674, 0.0542], ["Ga", 0.8347, 0.9994, 0.0556], ["Ga", 0.6664, 0.1667, 0.0559], ["Ga", 0.8344, 0.5018, 0.0553], ["Ga", 0.9998, 0.8337, 0.0545], ["Ga", 0.0018, 0.3338, 0.0557], ["N", 0.0, 0.5, 0.0689], ["N", 0.1667, 0.8333, 0.0689], ["N", 0.0, 0.0, 0.0689], ["N", 0.1667, 0.3333, 0.0689], ["N", 0.3333, 0.6667, 0.0689], ["N", 0.3333, 0.1667, 0.0689], ["N", 0.5, 0.5, 0.0689], ["N", 0.6667, 0.8333, 0.0689], ["N", 0.5, 0.0, 0.0689], ["N", 0.6667, 0.3333, 0.0689], ["N", 0.8333, 0.6667, 0.0689], ["N", 0.8333, 0.1667, 0.0689], ["Ga", 0.0, 0.5, 0.1105], ["Ga", 0.1667, 0.8333, 0.1105], ["Ga", 0.0, 0.0, 0.1105], ["Ga", 0.1667, 0.3333, 0.1105], ["Ga", 0.3333, 0.6667, 0.1105], ["Ga", 0.3333, 0.1667, 0.1105], ["Ga", 0.5, 0.5, 0.1105], ["Ga", 0.6667, 0.8333, 0.1105], ["Ga", 0.5, 0.0, 0.1105], ["Ga", 0.6667, 0.3333, 0.1105], ["Ga", 0.8333, 0.6667, 0.1105], ["Ga", 0.8333, 0.1667, 0.1105], ["N", 0.1667, 0.6667, 0.1241], ["N", 0.3333, 1.0, 0.1241], ["N", 0.1667, 0.1667, 0.1241], ["N", 0.3333, 0.5, 0.1241], ["N", 0.5, 0.8333, 0.1241], ["N", 0.5, 0.3333, 0.1241], ["N", 0.6667, 0.6667, 0.1241], ["N", 0.8333, 1.0, 0.1241], ["N", 0.6667, 0.1667, 0.1241], ["N", 0.8333, 0.5, 0.1241], ["N", 0.0, 0.8333, 0.1241], ["N", 1.0, 0.3333, 0.1241], ["Ga", 0.1667, 0.6667, 0.1657], ["Ga", 0.3333, 1.0, 0.1657], ["Ga", 0.1667, 0.1667, 0.1657], ["Ga", 0.3333, 0.5, 0.1657], ["Ga", 0.5, 0.8333, 0.1657], ["Ga", 0.5, 0.3333, 0.1657], ["Ga", 0.6667, 0.6667, 0.1657], ["Ga", 0.8333, 1.0, 0.1657], ["Ga", 0.6667, 0.1667, 0.1657], ["Ga", 0.8333, 0.5, 0.1657], ["Ga", 0.0, 0.8333, 0.1657], ["Ga", 1.0, 0.3333, 0.1657], ["N", 0.0, 0.5, 0.1793], ["N", 0.1667, 0.8333, 0.1793], ["N", 0.0, 0.0, 0.1793], ["N", 0.1667, 0.3333, 0.1793], ["N", 0.3333, 0.6667, 0.1793], ["N", 0.3333, 0.1667, 0.1793], ["N", 0.5, 0.5, 0.1793], ["N", 0.6667, 0.8333, 0.1793], ["N", 0.5, 0.0, 0.1793], ["N", 0.6667, 0.3333, 0.1793], ["N", 0.8333, 0.6667, 0.1793], ["N", 0.8333, 0.1667, 0.1793], ["Ga", 0.0, 0.5, 0.221], ["Ga", 0.1667, 0.8333, 0.221], ["Ga", 0.0, 0.0, 0.221], ["Ga", 0.1667, 0.3333, 0.221], ["Ga", 0.3333, 0.6667, 0.221], ["Ga", 0.3333, 0.1667, 0.221], ["Ga", 0.5, 0.5, 0.221], ["Ga", 0.6667, 0.8333, 0.221], ["Ga", 0.5, 0.0, 0.221], ["Ga", 0.6667, 0.3333, 0.221], ["Ga", 0.8333, 0.6667, 0.221], ["Ga", 0.8333, 0.1667, 0.221], ["N", 0.1667, 0.6667, 0.2346], ["N", 0.3333, 1.0, 0.2346], ["N", 0.1667, 0.1667, 0.2346], ["N", 0.3333, 0.5, 0.2346], ["N", 0.5, 0.8333, 0.2346], ["N", 0.5, 0.3333, 0.2346], ["N", 0.6667, 0.6667, 0.2346], ["N", 0.8333, 1.0, 0.2346], ["N", 0.6667, 0.1667, 0.2346], ["N", 0.8333, 0.5, 0.2346], ["N", 0.0, 0.8333, 0.2346], ["N", 1.0, 0.3333, 0.2346], ["H", 0.3333, 1.0, 0.2563], ["H", 0.1667, 0.1667, 0.2563], ["H", 0.3333, 0.5, 0.2563], ["H", 0.5, 0.8333, 0.2563], ["H", 0.6667, 0.6667, 0.2563], ["H", 0.6667, 0.1667, 0.2563], ["H", 0.8333, 0.5, 0.2563], ["H", 0.0, 0.8333, 0.2563], ["H", 1.0, 0.3333, 0.2563], ["N", 0.8103, 0.1395, 0.6413], ["Zr", 0.1123, 0.4776, 0.6661], ["N", 0.4823, 0.9191, 0.899], ["O", 0.9202, 0.4813, 0.9067], ["O", 0.8342, 0.9713, 0.6838], ["O", 0.4453, 0.6971, 0.855], ["O", 0.799, 0.5275, 0.8391], ["O", 0.6457, 0.707, 0.7398], ["N", 0.0455, 0.0316, 0.6361], ["O", 0.1657, 0.8207, 0.9612], ["O", 0.3244, 0.4201, 0.8977], ["N", 0.6132, 0.2286, 0.8547], ["O", 0.1719, 0.1619, 0.6854], ["Zr", 0.2809, 0.2619, 0.8665], ["O", 0.1246, 0.7194, 0.7975], ["Zr", 0.1231, 0.5711, 0.7638], ["O", 0.3602, 0.6799, 0.7801], ["O", 0.9858, 0.5371, 0.6879], ["Zr", 0.8003, 0.4431, 0.7153], ["O", 0.2422, 0.7672, 0.7418], ["O", 0.8256, 0.1632, 0.964], ["Zr", 0.836, 0.3124, 0.9379], ["O", 0.1389, 0.3279, 0.8526], ["O", 0.0562, 0.3122, 0.6919], ["Zr", 0.5118, 0.0616, 0.7159], ["Zr", 0.2809, 0.7676, 0.8849], ["Zr", 0.9609, 0.6732, 0.6622], ["O", 0.648, 0.5048, 0.9015], ["O", 0.6041, 0.7652, 0.6307], ["N", 0.4574, 0.4353, 0.8461], ["O", 0.5264, 0.0017, 0.6366], ["Zr", 0.0118, 0.5716, 0.8269], ["La", 0.6296, 0.9323, 0.8406], ["O", 0.6174, 0.729, 0.6847], ["La", 0.5407, 0.3231, 0.8161], ["O", 0.9253, 0.9064, 0.7395], ["O", 0.6764, 0.5591, 0.7915], ["Zr", 0.9958, 0.1435, 0.662], ["O", 0.1207, 0.0766, 0.8862], ["Zr", 0.6613, 0.1954, 0.6539], ["N", 0.8561, 0.6659, 0.955], ["Zr", 0.5264, 0.5897, 0.878], ["O", 0.4283, 0.4595, 0.7122], ["Zr", 0.5177, 0.8582, 0.9396], ["O", 0.5643, 0.9394, 0.7475], ["N", 0.677, 0.2384, 0.6963], ["Zr", 0.2229, 0.324, 0.7167], ["Zr", 0.5383, 0.3417, 0.9359], ["N", 0.9433, 0.2388, 0.9122], ["Zr", 0.5591, 0.5099, 0.7555], ["O", 0.2063, 0.48, 0.7376], ["Zr", 0.2093, 0.9407, 0.8237], ["O", 0.2096, 0.1817, 0.7431], ["O", 0.8542, 0.8814, 0.9101], ["Zr", 0.3316, 0.52, 0.9354], ["O", 0.6816, 0.3418, 0.9621], ["O", 0.4052, 0.053, 0.751], ["O", 0.3966, 0.2098, 0.9014], ["O", 0.9893, 0.4805, 0.9614], ["La", 0.162, 0.9456, 0.7333], ["O", 0.6566, 0.2589, 0.9114], ["O", 0.2071, 0.3726, 0.961], ["O", 0.8079, 0.6525, 0.6349], ["Zr", 0.6496, 0.9064, 0.6613], ["Zr", 0.7531, 0.4048, 0.8761], ["O", 0.7202, 0.7492, 0.8606], ["La", 0.4245, 0.6941, 0.7183], ["O", 0.6673, 0.3545, 0.6342], ["O", 0.3391, 0.0259, 0.6939], ["O", 0.1281, 0.7848, 0.9053], ["O", 0.0175, 0.5406, 0.6346], ["Zr", 0.0607, 0.401, 0.887], ["N", 0.7746, 0.5938, 0.6923], ["Zr", 0.9385, 0.9367, 0.8694], ["O", 0.3764, 0.2004, 0.9598], ["Zr", 0.7808, 0.7041, 0.8235], ["O", 0.2055, 0.578, 0.9102], ["O", 0.1435, 0.8318, 0.6381], ["N", 0.7022, 0.8692, 0.9575], ["O", 0.7519, 0.1101, 0.8067], ["Zr", 0.2068, 0.0268, 0.6604], ["La", 0.7974, 0.9789, 0.7695], ["Zr", 0.0205, 0.6545, 0.9388], ["O", 0.5034, 0.004, 0.9608], ["O", 0.6349, 0.3982, 0.7414], ["La", 0.1997, 0.0165, 0.9319], ["O", 0.871, 0.0551, 0.8522], ["La", 0.5842, 0.5311, 0.6646], ["O", 0.1692, 0.983, 0.7832], ["Zr", 0.8111, 0.7955, 0.7072], ["O", 0.3595, 0.1698, 0.6358], ["N", 0.2824, 0.1552, 0.8282], ["Zr", 0.2054, 0.1813, 0.7871], ["Zr", 0.7119, 0.7109, 0.9353], ["O", 0.5219, 0.5042, 0.9569], ["O", 0.3612, 0.6895, 0.9609], ["O", 0.5248, 0.9157, 0.6907], ["Zr", 0.3931, 0.881, 0.7732], ["O", 0.7099, 0.8284, 0.8062], ["N", 0.9861, 0.8352, 0.8361], ["Zr", 0.8931, 0.0529, 0.9383], ["O", 0.9178, 0.3801, 0.856], ["O", 0.1718, 0.6265, 0.8529], ["La", 0.317, 0.5357, 0.8196], ["O", 0.3045, 0.5976, 0.6747], ["O", 0.3048, 0.9449, 0.8641], ["Zr", 0.4866, 0.1022, 0.8847], ["O", 0.3877, 0.3886, 0.782], ["N", 0.0528, 0.4462, 0.8022], ["O", 0.9394, 0.5079, 0.7464], ["N", 0.0395, 0.0438, 0.9589], ["O", 0.125, 0.3386, 0.6365], ["N", 0.0178, 0.16, 0.7914], ["Zr", 0.9474, 0.2347, 0.8217], ["O", 0.4028, 0.9512, 0.8119], ["O", 0.0211, 0.8458, 0.6876], ["N", 0.5253, 0.6826, 0.9163]]}, "structure_after_r2scan": {"lattice_angstrom": [[9.567, 5.524, 0.0], [-9.567, 5.524, 0.0], [0.0, 0.0, 47.018]], "sites_fractional": [["Ga", 0.9961, 0.4982, 0.5968], ["Ga", 0.1593, 0.8302, 0.5993], ["Ga", 0.9993, 0.9973, 0.5983], ["Ga", 0.1528, 0.3243, 0.5991], ["Ga", 0.3343, 0.6697, 0.591], ["Ga", 0.3291, 0.1644, 0.5983], ["Ga", 0.4979, 0.5008, 0.5883], ["Ga", 0.6596, 0.8257, 0.5951], ["Ga", 0.4953, 0.9972, 0.5977], ["Ga", 0.6665, 0.338, 0.596], ["Ga", 0.8296, 0.6648, 0.5967], ["Ga", 0.8259, 0.159, 0.6007], ["N", 0.1657, 0.6671, 0.5834], ["N", 0.328, 0.9958, 0.5843], ["N", 0.1667, 0.1693, 0.5832], ["N", 0.3261, 0.4964, 0.5843], ["N", 0.4975, 0.8353, 0.5814], ["N", 0.4959, 0.3319, 0.5828], ["N", 0.6657, 0.6644, 0.5808], ["N", 0.8284, 0.9951, 0.584], ["N", 0.6627, 0.1663, 0.5841], ["N", 0.8324, 0.5007, 0.5824], ["N", 0.9962, 0.8298, 0.5831], ["N", 0.9908, 0.3283, 0.5838], ["Ga", 0.1647, 0.6675, 0.5414], ["Ga", 0.3323, 0.9988, 0.5426], ["Ga", 0.1666, 0.1668, 0.5422], ["Ga", 0.3297, 0.4978, 0.5405], ["Ga", 0.501, 0.8357, 0.5403], ["Ga", 0.4993, 0.3302, 0.5408], ["Ga", 0.6694, 0.6686, 0.5399], ["Ga", 0.8341, 0.0009, 0.5424], ["Ga", 0.6672, 0.1663, 0.5425], ["Ga", 0.8334, 0.5004, 0.5415], ["Ga", 0.9999, 0.8336, 0.5421], ["Ga", 0.9976, 0.3317, 0.5424], ["N", 0.0, 0.5, 0.5279], ["N", 0.1667, 0.8333, 0.5279], ["N", 0.0, 0.0, 0.5279], ["N", 0.1667, 0.3333, 0.5279], ["N", 0.3333, 0.6667, 0.5279], ["N", 0.3333, 0.1667, 0.5279], ["N", 0.5, 0.5, 0.5279], ["N", 0.6667, 0.8333, 0.5279], ["N", 0.5, 0.0, 0.5279], ["N", 0.6667, 0.3333, 0.5279], ["N", 0.8333, 0.6667, 0.5279], ["N", 0.8333, 0.1667, 0.5279], ["Ga", 0.0, 0.5, 0.4863], ["Ga", 0.1667, 0.8333, 0.4863], ["Ga", 0.0, 0.0, 0.4863], ["Ga", 0.1667, 0.3333, 0.4863], ["Ga", 0.3333, 0.6667, 0.4863], ["Ga", 0.3333, 0.1667, 0.4863], ["Ga", 0.5, 0.5, 0.4863], ["Ga", 0.6667, 0.8333, 0.4863], ["Ga", 0.5, 0.0, 0.4863], ["Ga", 0.6667, 0.3333, 0.4863], ["Ga", 0.8333, 0.6667, 0.4863], ["Ga", 0.8333, 0.1667, 0.4863], ["N", 0.1667, 0.6667, 0.4727], ["N", 0.3333, 1.0, 0.4727], ["N", 0.1667, 0.1667, 0.4727], ["N", 0.3333, 0.5, 0.4727], ["N", 0.5, 0.8333, 0.4727], ["N", 0.5, 0.3333, 0.4727], ["N", 0.6667, 0.6667, 0.4727], ["N", 0.8333, 1.0, 0.4727], ["N", 0.6667, 0.1667, 0.4727], ["N", 0.8333, 0.5, 0.4727], ["N", 0.0, 0.8333, 0.4727], ["N", 1.0, 0.3333, 0.4727], ["Ga", 0.1667, 0.6667, 0.431], ["Ga", 0.3333, 1.0, 0.431], ["Ga", 0.1667, 0.1667, 0.431], ["Ga", 0.3333, 0.5, 0.431], ["Ga", 0.5, 0.8333, 0.431], ["Ga", 0.5, 0.3333, 0.431], ["Ga", 0.6667, 0.6667, 0.431], ["Ga", 0.8333, 1.0, 0.431], ["Ga", 0.6667, 0.1667, 0.431], ["Ga", 0.8333, 0.5, 0.431], ["Ga", 0.0, 0.8333, 0.431], ["Ga", 1.0, 0.3333, 0.431], ["N", 0.0, 0.5, 0.4174], ["N", 0.1667, 0.8333, 0.4174], ["N", 0.0, 0.0, 0.4174], ["N", 0.1667, 0.3333, 0.4174], ["N", 0.3333, 0.6667, 0.4174], ["N", 0.3333, 0.1667, 0.4174], ["N", 0.5, 0.5, 0.4174], ["N", 0.6667, 0.8333, 0.4174], ["N", 0.5, 0.0, 0.4174], ["N", 0.6667, 0.3333, 0.4174], ["N", 0.8333, 0.6667, 0.4174], ["N", 0.8333, 0.1667, 0.4174], ["Ga", 0.0, 0.5, 0.3758], ["Ga", 0.1667, 0.8333, 0.3758], ["Ga", 0.0, 0.0, 0.3758], ["Ga", 0.1667, 0.3333, 0.3758], ["Ga", 0.3333, 0.6667, 0.3758], ["Ga", 0.3333, 0.1667, 0.3758], ["Ga", 0.5, 0.5, 0.3758], ["Ga", 0.6667, 0.8333, 0.3758], ["Ga", 0.5, 0.0, 0.3758], ["Ga", 0.6667, 0.3333, 0.3758], ["Ga", 0.8333, 0.6667, 0.3758], ["Ga", 0.8333, 0.1667, 0.3758], ["N", 0.1667, 0.6667, 0.3622], ["N", 0.3333, 1.0, 0.3622], ["N", 0.1667, 0.1667, 0.3622], ["N", 0.3333, 0.5, 0.3622], ["N", 0.5, 0.8333, 0.3622], ["N", 0.5, 0.3333, 0.3622], ["N", 0.6667, 0.6667, 0.3622], ["N", 0.8333, 1.0, 0.3622], ["N", 0.6667, 0.1667, 0.3622], ["N", 0.8333, 0.5, 0.3622], ["N", 0.0, 0.8333, 0.3622], ["N", 1.0, 0.3333, 0.3622], ["H", 0.3333, 1.0, 0.3405], ["H", 0.1667, 0.1667, 0.3405], ["H", 0.3333, 0.5, 0.3405], ["H", 0.5, 0.8333, 0.3405], ["H", 0.6667, 0.6667, 0.3405], ["H", 0.6667, 0.1667, 0.3405], ["H", 0.8333, 0.5, 0.3405], ["H", 0.0, 0.8333, 0.3405], ["H", 1.0, 0.3333, 0.3405], ["Ga", 0.0007, 0.4955, 0.0015], ["Ga", 0.168, 0.8321, 0.0005], ["Ga", 0.0073, 0.0049, 0.9988], ["Ga", 0.1722, 0.3345, 0.9999], ["Ga", 0.3381, 0.6699, 0.0014], ["Ga", 0.3388, 0.1704, 0.9996], ["Ga", 0.5043, 0.501, 0.9989], ["Ga", 0.6744, 0.8395, 0.9985], ["Ga", 0.5029, 0.0034, 0.9999], ["Ga", 0.6709, 0.3362, 0.0019], ["Ga", 0.84, 0.6683, 0.9965], ["Ga", 0.8339, 0.1648, 0.0033], ["N", 0.1683, 0.6646, 0.0137], ["N", 0.3346, 0.0012, 0.0132], ["N", 0.1737, 0.1701, 0.0138], ["N", 0.3403, 0.5035, 0.0137], ["N", 0.5061, 0.8369, 0.0137], ["N", 0.5036, 0.3364, 0.0138], ["N", 0.6718, 0.6688, 0.0117], ["N", 0.8389, 0.0003, 0.0144], ["N", 0.6679, 0.1685, 0.0148], ["N", 0.8375, 0.5033, 0.014], ["N", 0.0018, 0.8347, 0.0131], ["N", 0.0042, 0.3319, 0.0143], ["Ga", 0.1669, 0.6666, 0.0553], ["Ga", 0.3334, 0.0004, 0.0548], ["Ga", 0.1674, 0.1668, 0.0549], ["Ga", 0.3347, 0.5003, 0.055], ["Ga", 0.5016, 0.8342, 0.055], ["Ga", 0.4998, 0.3339, 0.0552], ["Ga", 0.6678, 0.6671, 0.0539], ["Ga", 0.834, 0.999, 0.0554], ["Ga", 0.6661, 0.1666, 0.0558], ["Ga", 0.8339, 0.5015, 0.0552], ["Ga", 0.9993, 0.8333, 0.0544], ["Ga", 0.0012, 0.3334, 0.0556], ["N", 0.0, 0.5, 0.0689], ["N", 0.1667, 0.8333, 0.0689], ["N", 0.0, 0.0, 0.0689], ["N", 0.1667, 0.3333, 0.0689], ["N", 0.3333, 0.6667, 0.0689], ["N", 0.3333, 0.1667, 0.0689], ["N", 0.5, 0.5, 0.0689], ["N", 0.6667, 0.8333, 0.0689], ["N", 0.5, 0.0, 0.0689], ["N", 0.6667, 0.3333, 0.0689], ["N", 0.8333, 0.6667, 0.0689], ["N", 0.8333, 0.1667, 0.0689], ["Ga", 0.0, 0.5, 0.1105], ["Ga", 0.1667, 0.8333, 0.1105], ["Ga", 0.0, 0.0, 0.1105], ["Ga", 0.1667, 0.3333, 0.1105], ["Ga", 0.3333, 0.6667, 0.1105], ["Ga", 0.3333, 0.1667, 0.1105], ["Ga", 0.5, 0.5, 0.1105], ["Ga", 0.6667, 0.8333, 0.1105], ["Ga", 0.5, 0.0, 0.1105], ["Ga", 0.6667, 0.3333, 0.1105], ["Ga", 0.8333, 0.6667, 0.1105], ["Ga", 0.8333, 0.1667, 0.1105], ["N", 0.1667, 0.6667, 0.1241], ["N", 0.3333, 1.0, 0.1241], ["N", 0.1667, 0.1667, 0.1241], ["N", 0.3333, 0.5, 0.1241], ["N", 0.5, 0.8333, 0.1241], ["N", 0.5, 0.3333, 0.1241], ["N", 0.6667, 0.6667, 0.1241], ["N", 0.8333, 1.0, 0.1241], ["N", 0.6667, 0.1667, 0.1241], ["N", 0.8333, 0.5, 0.1241], ["N", 0.0, 0.8333, 0.1241], ["N", 1.0, 0.3333, 0.1241], ["Ga", 0.1667, 0.6667, 0.1657], ["Ga", 0.3333, 1.0, 0.1657], ["Ga", 0.1667, 0.1667, 0.1657], ["Ga", 0.3333, 0.5, 0.1657], ["Ga", 0.5, 0.8333, 0.1657], ["Ga", 0.5, 0.3333, 0.1657], ["Ga", 0.6667, 0.6667, 0.1657], ["Ga", 0.8333, 1.0, 0.1657], ["Ga", 0.6667, 0.1667, 0.1657], ["Ga", 0.8333, 0.5, 0.1657], ["Ga", 0.0, 0.8333, 0.1657], ["Ga", 1.0, 0.3333, 0.1657], ["N", 0.0, 0.5, 0.1793], ["N", 0.1667, 0.8333, 0.1793], ["N", 0.0, 0.0, 0.1793], ["N", 0.1667, 0.3333, 0.1793], ["N", 0.3333, 0.6667, 0.1793], ["N", 0.3333, 0.1667, 0.1793], ["N", 0.5, 0.5, 0.1793], ["N", 0.6667, 0.8333, 0.1793], ["N", 0.5, 0.0, 0.1793], ["N", 0.6667, 0.3333, 0.1793], ["N", 0.8333, 0.6667, 0.1793], ["N", 0.8333, 0.1667, 0.1793], ["Ga", 0.0, 0.5, 0.221], ["Ga", 0.1667, 0.8333, 0.221], ["Ga", 0.0, 0.0, 0.221], ["Ga", 0.1667, 0.3333, 0.221], ["Ga", 0.3333, 0.6667, 0.221], ["Ga", 0.3333, 0.1667, 0.221], ["Ga", 0.5, 0.5, 0.221], ["Ga", 0.6667, 0.8333, 0.221], ["Ga", 0.5, 0.0, 0.221], ["Ga", 0.6667, 0.3333, 0.221], ["Ga", 0.8333, 0.6667, 0.221], ["Ga", 0.8333, 0.1667, 0.221], ["N", 0.1667, 0.6667, 0.2346], ["N", 0.3333, 1.0, 0.2346], ["N", 0.1667, 0.1667, 0.2346], ["N", 0.3333, 0.5, 0.2346], ["N", 0.5, 0.8333, 0.2346], ["N", 0.5, 0.3333, 0.2346], ["N", 0.6667, 0.6667, 0.2346], ["N", 0.8333, 1.0, 0.2346], ["N", 0.6667, 0.1667, 0.2346], ["N", 0.8333, 0.5, 0.2346], ["N", 0.0, 0.8333, 0.2346], ["N", 1.0, 0.3333, 0.2346], ["H", 0.3333, 1.0, 0.2563], ["H", 0.1667, 0.1667, 0.2563], ["H", 0.3333, 0.5, 0.2563], ["H", 0.5, 0.8333, 0.2563], ["H", 0.6667, 0.6667, 0.2563], ["H", 0.6667, 0.1667, 0.2563], ["H", 0.8333, 0.5, 0.2563], ["H", 0.0, 0.8333, 0.2563], ["H", 1.0, 0.3333, 0.2563], ["N", 0.8028, 0.1345, 0.6414], ["Zr", 0.0956, 0.4617, 0.6665], ["N", 0.4647, 0.9063, 0.8991], ["O", 0.9039, 0.4696, 0.9072], ["O", 0.8154, 0.9558, 0.6835], ["O", 0.4243, 0.6836, 0.8549], ["O", 0.7844, 0.5155, 0.8397], ["O", 0.6281, 0.6889, 0.7397], ["N", 0.0328, 0.0193, 0.6365], ["O", 0.1545, 0.811, 0.9615], ["O", 0.2829, 0.4059, 0.8968], ["N", 0.5952, 0.2128, 0.8548], ["O", 0.1534, 0.1417, 0.6864], ["Zr", 0.259, 0.2469, 0.8666], ["O", 0.1149, 0.7086, 0.8005], ["Zr", 0.1048, 0.5532, 0.7635], ["O", 0.338, 0.6647, 0.7789], ["O", 0.9676, 0.5199, 0.688], ["Zr", 0.7831, 0.4226, 0.7157], ["O", 0.2073, 0.7514, 0.7432], ["O", 0.8193, 0.1558, 0.9641], ["Zr", 0.8244, 0.3037, 0.9378], ["O", 0.1185, 0.3092, 0.8513], ["O", 0.0358, 0.2942, 0.6922], ["Zr", 0.4929, 0.0436, 0.7161], ["Zr", 0.2642, 0.7534, 0.8847], ["Zr", 0.9465, 0.6591, 0.6624], ["O", 0.6316, 0.4928, 0.9025], ["O", 0.5827, 0.7513, 0.6297], ["N", 0.4377, 0.4203, 0.8474], ["O", 0.5154, 0.9875, 0.6366], ["Zr", 0.9931, 0.5514, 0.8275], ["La", 0.601, 0.9233, 0.8391], ["O", 0.5997, 0.7114, 0.6841], ["La", 0.5205, 0.3074, 0.8167], ["O", 0.9048, 0.886, 0.7395], ["O", 0.6563, 0.5406, 0.7919], ["Zr", 0.9782, 0.1272, 0.6625], ["O", 0.097, 0.065, 0.8868], ["Zr", 0.6479, 0.1826, 0.6539], ["N", 0.8475, 0.6599, 0.9556], ["Zr", 0.508, 0.5805, 0.8773], ["O", 0.4127, 0.441, 0.7129], ["Zr", 0.5063, 0.846, 0.9392], ["O", 0.5362, 0.9174, 0.7478], ["N", 0.661, 0.2196, 0.6963], ["Zr", 0.2052, 0.3092, 0.7165], ["Zr", 0.5256, 0.3297, 0.936], ["N", 0.933, 0.2316, 0.9125], ["Zr", 0.5422, 0.4909, 0.7557], ["O", 0.1884, 0.4629, 0.738], ["Zr", 0.1871, 0.9209, 0.8245], ["O", 0.1859, 0.1687, 0.7437], ["O", 0.8385, 0.8675, 0.9101], ["Zr", 0.3129, 0.5107, 0.9351], ["O", 0.6715, 0.3335, 0.9624], ["O", 0.3888, 0.0413, 0.7507], ["O", 0.3776, 0.1985, 0.9016], ["O", 0.9776, 0.4718, 0.9619], ["La", 0.1433, 0.9359, 0.7326], ["O", 0.6395, 0.2448, 0.9118], ["O", 0.2001, 0.3654, 0.962], ["O", 0.7977, 0.6441, 0.635], ["Zr", 0.6287, 0.8876, 0.6615], ["Zr", 0.7389, 0.3898, 0.876], ["O", 0.7021, 0.7314, 0.861], ["La", 0.4118, 0.6788, 0.7198], ["O", 0.6592, 0.347, 0.6351], ["O", 0.3227, 0.0092, 0.6935], ["O", 0.1152, 0.7775, 0.9055], ["O", 0.0088, 0.5316, 0.6349], ["Zr", 0.0544, 0.3919, 0.8866], ["N", 0.7592, 0.5773, 0.6928], ["Zr", 0.915, 0.9252, 0.8691], ["O", 0.3646, 0.1858, 0.9599], ["Zr", 0.7622, 0.69, 0.8234], ["O", 0.1859, 0.5729, 0.9125], ["O", 0.134, 0.8222, 0.6383], ["N", 0.6915, 0.8571, 0.9573], ["O", 0.7334, 0.0974, 0.8052], ["Zr", 0.1946, 0.0144, 0.6604], ["La", 0.7737, 0.9609, 0.7694], ["Zr", 0.0106, 0.6451, 0.9385], ["O", 0.5022, 0.9943, 0.9614], ["O", 0.6197, 0.3804, 0.7416], ["La", 0.1814, 0.0049, 0.931], ["O", 0.8432, 0.0423, 0.8529], ["La", 0.565, 0.5058, 0.666], ["O", 0.1609, 0.9679, 0.7833], ["Zr", 0.7937, 0.7792, 0.7067], ["O", 0.3505, 0.162, 0.6367], ["N", 0.2637, 0.1392, 0.8288], ["Zr", 0.1862, 0.1624, 0.7878], ["Zr", 0.6994, 0.6946, 0.9348], ["O", 0.5145, 0.4933, 0.9578], ["O", 0.3521, 0.6809, 0.9617], ["O", 0.5082, 0.8974, 0.6912], ["Zr", 0.3637, 0.8651, 0.7735], ["O", 0.6861, 0.8113, 0.8065], ["N", 0.9673, 0.8256, 0.8363], ["Zr", 0.8814, 0.0426, 0.9379], ["O", 0.8993, 0.3628, 0.8563], ["O", 0.1472, 0.5992, 0.8552], ["La", 0.2979, 0.5188, 0.8186], ["O", 0.2844, 0.5799, 0.6771], ["O", 0.2863, 0.9298, 0.8641], ["Zr", 0.4681, 0.0888, 0.885], ["O", 0.3697, 0.3718, 0.7826], ["N", 0.0373, 0.4308, 0.8022], ["O", 0.9157, 0.4769, 0.7474], ["N", 0.0262, 0.0347, 0.9592], ["O", 0.1206, 0.3286, 0.6372], ["N", 0.9963, 0.134, 0.793], ["Zr", 0.9263, 0.2165, 0.8216], ["O", 0.3912, 0.933, 0.8128], ["O", 0.0033, 0.8307, 0.6873], ["N", 0.5076, 0.6661, 0.9167]]}, "definitions": "The barrier for holes is the channel's valence edge less the insulator's, and that for electrons is the insulator's conduction edge less the channel's. By our own rule, the glass's valence edge passes over one filled level for every 20 anions, which in oxides usually puts it 0.2 to 0.7 eV under the highest, and with nitrogen can put it further. Its conduction edge passes over up to as many empty levels that are spread over fewer than ten atoms.", "run_times": ["r²SCAN and HSE06 on the channel's crystal (4 atoms): 11 s on 16 vCPUs (Intel Xeon).", "melt, quench and vibrations of the glass with PET-MAD, 6 runs (98 atoms): 1,584 to 4,867 s each on 4 vCPUs (AMD EPYC).", "r²SCAN relaxation of the glass in the DFT code, 6 runs (98 atoms): 214 to 566 s each on 16 vCPUs (Intel Xeon).", "levels of the glass in the DFT code, once with HSE06 and twice with dielectric-dependent PBE0, 6 runs (98 atoms): 334 to 629 s each on 16 vCPUs (Intel Xeon).", "melt and quench of the insulator on the channel with PET-MAD, 10 runs (285 atoms): 766 to 1,573 s each on 16 vCPUs (AMD EPYC, Intel Xeon).", "r²SCAN relaxation of the stack in the DFT code, 10 runs (375 atoms): 398 to 1,068 s each on 16 vCPUs (Intel Xeon)."]}